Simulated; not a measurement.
{"formula": "FeTe", "space_group": "Cmme", "property": "refractive index and optical absorption", "method": {"name": "r²SCAN+rVV10 by independent particles, moved to HSE06's gap, without excitons, local fields, phonons or spin–orbit coupling", "program": "dft", "known_error": "We have no test on magnets, and in our tests on 54 other crystals with direct gaps over 1.2 eV, it missed the refractive index measured below the gap by 3% on average."}, "notes": ["HSE06 can open a false gap in a magnetic chalcogenide, pnictide or intermetallic compound of V, Cr, Fe, Co or Ni that is really a metal, or make a real gap far too wide: in one of our tests three times the measured one.", "The onsets share the error of HSE06's gap. In our tests on 44 magnetic insulators of 3d metals, HSE06 missed the measured gap, mostly an edge of absorption, by 0.7 eV on average, and was usually too wide.", "The remaining notes are on the crystal's structure and ground state.", "In square sheets of Fe in tetrahedra, r²SCAN gives moments that are too large, and often a gap. Real crystals with such sheets are mostly metals, with smaller moments or, as in FeSe and LiFeAs, no magnetic order.", "r²SCAN+rVV10 can choose the wrong magnetic order, or give one to a crystal that really has none."], "caution": "Some of these results are doubtful; see the notes after them.", "structure": {"cell": {"a": 5.499, "b": 5.883, "c": 6.217}, "sites": [["Fe", "4a", 0.25, 0, 0], ["Te", "4g", 0, 0.25, 0.2675]], "relaxed_in": "r²SCAN+rVV10", "starting_structure": "a calculated one from the Open Quantum Materials Database"}, "values": {"refractive_index_at_long_wavelengths": 3.41, "electronic_permittivity": 11.6, "refractive_index_at_589_nm": 4.6, "refractive_index_at_589_nm_by_polarisation": {"along a": 5.71, "along b": 4.2, "along c": 3.8}, "birefringence_at_long_wavelengths": 0.642, "birefringence_at_589_nm": 1.904, "abbe_number": null, "onset_of_direct_absorption_at_1_per_μm_eV": 1.18, "onset_above_band_gap_eV": 0.08, "onset_of_direct_absorption_at_10_per_μm_eV": 1.87, "direct_absorption_at_589_nm_per_μm": 36, "efficiency_of_an_ideal_solar_cell_0.5_μm_thick_by_direct_absorption_percent": 29.0}, "ground_state": {"method": "r²SCAN+rVV10", "program": "dft", "energy_above_hull_meV_per_atom": 0, "magnetic_order": "antiferromagnetic"}, "notes_on_the_results": {"notes": ["Every transition is moved up by 0.64 eV, which makes the least direct gap 1.12 eV, as in HSE06. That is also its band gap, to within 0.02 eV.", "The transition across r²SCAN+rVV10's least direct gap is weak: its Kane energy 2|p|²/m is 0.06 eV, as a mean over polarisations (0.19 along a, 0.00 along b and 0.00 along c). No transition at that point up to 3.0 eV higher has a mean Kane energy of 1 eV.", "Some polarisation reaches 1 per μm at 1.13 eV, and at 1.44 eV all of them do, a spread of 0.31 eV. By axis, it is first reached at 1.13 eV along a, 1.44 eV along b and 1.38 eV along c. In between, the strongest absorption falls back to 1.6 per μm, at 1.43 eV.", "Up to 8 eV, the mean ε₂, smoothed by 0.1 eV, has peaks of 16 at 2.2 eV and 8.1 at 6.1 eV.", "Light of 589 nm lies above the direct gap, so the index there is the real part of a complex one, which we haven't tested and which can change fast with the wavelength. The mean index doesn't rise from 656 nm to 486, where it is 4.88 and 3.52, so it has no Abbe number.", "Sunlight (AM1.5G) offers 44.1 mA/cm² above the band gap of 1.11 eV, of which a film 500 nm thick on a mirror, with no reflection at its front, absorbs 38.8. With only the radiative loss of a perfect absorber with that gap, a film's efficiency would be 29.0%. That is as uncertain as the absorption near the edge.", "The shift exceeds the gap that it corrects, so the strength of the absorption near the edge is uncertain. Where that absorption is strong, the index is uncertain too, even at long wavelengths. In a magnet one shift for all transitions is crude, and those within an ion's own shell, which colour many such crystals, are missing. Local fields would lower the index and the absorption most for light polarised perpendicular to its layers. In our tests on four layered semiconductors, that index less the one within the layers was 0.2 to 0.6 too high, so a large birefringence may be half the real one, and a small one many times too small or of the wrong sign. If p, d or f levels of Te form a band edge, spin–orbit coupling mixes them, which can brighten a weak or forbidden transition, though not one that parity forbids, and can shrink the spread between polarisations.", "The remaining notes are on the crystal's structure and ground state.", "The crystal's relaxation began in space group Pmmn with 4 atoms in the primitive cell, and didn't keep that symmetry.", "Only estimates put some other structures of this formula higher, so one may still be lower. They rest partly on a stored DFT result in the DFT code's r²SCAN, shifted by a fit to the scale of the DFT code's r²SCAN+rVV10, and partly on a structure that a learned potential relaxed, and DFT didn't."]}, "run_times": {"this_property": ["HSE06 single point with band energies (8 atoms, 32 k-points, bands at 6 k-points, spin-polarised): 49 s on 16 vCPUs (Intel Xeon).", "r²SCAN+rVV10 single point with independent-particle optics (8 atoms, 200 k-points, 100-point k-mesh for the optics, 122 bands, k·p interpolation between the k-points, spin-polarised): 3.0 min on 4 vCPUs (Intel Xeon).", "r²SCAN+rVV10 single point with independent-particle optics (8 atoms, 200 k-points, 1 k-point for the optics, 31 empty bands, spin-polarised): 2.4 min on 4 vCPUs (Intel Xeon).", "Together these used 35 vCPU-minutes."]}}